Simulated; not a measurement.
{"formula": "Sr3Ca2Sb3", "space_group": "P6_3/mcm", "property": "a calculation that gave no result", "of": {"calculation": "magnetocrystalline anisotropy", "settings": {"functional": "r2SCAN", "self-consistent": false}}, "method": {"name": "magnetocrystalline anisotropy, for the crystal as relaxed in r²SCAN+rVV10", "program": "dft"}, "caution": "The crystal's structure or ground state is in some doubt; see the notes after the results.", "structure": {"cell": {"a": 9.364, "c": 7.085}, "sites": [["Sr", "6g", 0.2536, 0, 0.25], ["Ca", "4d", "1/3", "2/3", 0], ["Sb", "6g", 0.6075, 0, 0.25]], "relaxed_in": "r²SCAN+rVV10", "starting_structure": "a calculated one from the Alexandria database"}, "ground_state": {"method": "r²SCAN+rVV10", "program": "dft", "energy_above_hull_meV_per_atom": 15, "magnetic_order": "ferromagnetic", "kind_of_order_is_decided_in_this_method": false}, "notes_on_the_results": {"notes": ["The anisotropy is not settled, since the spins' response to spin–orbit coupling could not be solved.", "The remaining notes are on the crystal's structure and ground state.", "The magnetic order is undecided, since a rougher run with opposed spins, which are slight within the atomic spheres, ended near or below parallel spins and wasn't followed up. DFT often gives a metal weak moments that the real one lacks, so this one's may not be real.", "The ground state's bands, in r²SCAN+rVV10, touch or overlap only slightly, and that functional can close a real gap."]}, "run_times": {"this_calculation": ["r²SCAN single point with force-theorem magnetic anisotropy, stopped by an error (16 atoms, 96 k-points, spin-polarised): 83 s on 16 vCPUs (AMD EPYC)."]}}